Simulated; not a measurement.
{"formula": "Mg(SH)I", "space_group": "P6_3mc", "property": "effective masses", "method": {"name": "r²SCAN+rVV10 without spin–orbit coupling or phonons, as the bare bands' conductivity masses, averaged over each edge's carriers at 300 K", "program": "The DFT code and BoltzTraP2 26.3.1", "known_error": "In our tests against HSE06 with spin–orbit coupling, r²SCAN's mean masses were 8% off for the electrons of 12 semiconductors and 13% off for the holes of nine, which were mostly too light."}, "notes": ["A carrier's mass is the harmonic mean over directions.", "The distance to the next band is the least at one k-point, among the states within 0.1 eV of the edge.", "Spin–orbit coupling on its heavy atoms can change the masses markedly.", "Spin–orbit coupling splits a degenerate valence top, and can make the holes' density-of-states mass lighter.", "The remaining notes are on the crystal's structure and ground state.", "The gap in r²SCAN+rVV10 is typically 20 to 30% too narrow, by our tests.", "With spin–orbit coupling a gap in r²SCAN+rVV10 is usually too narrow, so it needn't be nearer the real one than the gap without."], "values": {"electron_mass_mₑ": 0.49, "electron_masses_by_direction_mₑ": {"in the ab plane": 0.53, "along c": 0.42}, "electron_density_of_states_mass_mₑ": 0.99, "effective_density_of_conduction_states_at_300_K_per_cm3": 2.5e+19, "conduction_bottom_at": "M", "distance_to_the_next_conduction_band_eV": 0.24, "hole_mass_mₑ": 1.6, "hole_masses_by_direction_mₑ": {"in the ab plane": 1.2, "along c": 11}, "hole_density_of_states_mass_mₑ": 3.4, "effective_density_of_valence_states_at_300_K_per_cm3": 1.6e+20, "valence_top_at": "Γ", "distance_to_the_next_valence_band_eV": 0.0}, "structure": {"cell": {"a": 4.053, "c": 12.774}, "sites": [["Mg", "2b", "1/3", "2/3", 0], ["H", "2a", 0, 0, 0.1879], ["S", "2a", 0, 0, 0.0825], ["I", "2b", "1/3", "2/3", 0.3551]], "relaxed_in": "r²SCAN+rVV10", "starting_structure": "a calculated one, made by putting other elements into a structure from the Materials Project or the Crystallography Open Database and relaxing it with the learned potential PET-OMat"}, "ground_state": {"method": "r²SCAN+rVV10", "program": "dft", "energy_above_hull_meV_per_atom": 20, "magnetic_order": "none"}, "notes_on_the_results": {"notes": ["Two bands meet at the valence top, to within 5 meV."]}, "run_times": {"this_property": ["r²SCAN+rVV10 single point with band energies, 2 runs (8 atoms, 72 k-points): 10 s (bands at 42 k-points) and 12 s (bands at 96 k-points) on 4 vCPUs.", "r²SCAN+rVV10 single point with band energies, 3 runs (8 atoms, 72 k-points): from 9 s (bands at 143 k-points) to 11 s (bands at 320 k-points) on 16 vCPUs (AMD EPYC), summing to 30 s.", "BoltzTraP2, band interpolation and Boltzmann transport (8 atoms, 6 bands, 245 irreducible k-points): 7 s on 4 vCPUs (Intel Xeon).", "Together these used 9.9 vCPU-minutes."]}}